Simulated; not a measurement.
{"material": "amorphous SiO₂/largely crystalline HfO₂ with an oxide layer of 50% La and 50% Lu, at 10.9×10¹⁴ cations/cm²", "family": "thinner and thicker dipole layers between amorphous silica and largely crystalline hafnia", "design": {"dopant": "La", "codopant": "Lu", "share": 50, "cations": 12}, "added_cations_1e14_per_cm2": {"La": 5.44, "Lu": 5.44}, "method": "Learned potentials made this structure. NEP89 quenched the two films, and PET-MAD relaxed them, and then, with every mass set to 25 u, melted the middle of the stack at 5000 K, held it at 3200 K for 4.5 ps, cooled it to 1400 K in 9 ps and then to 100 K, and relaxed it. r²SCAN at 500 eV (PAW, Γ point, dipole correction) then relaxed it for up to 12 steps, towards 0.12 eV/Å. Atoms tagged 0 stayed where the potentials put them, and those tagged 2 moved as one body. The undoped stacks' and crystalline oxides' values were calculated beforehand in the DFT code, with the same PAW files. A threshold shift is the vacuum step of a blank, which is the same stack with a layer of HfO₂, less this stack's. The blank's layer has as many cations as this one. What HSE06 adds to the blank is taken from a blank with eight. No cell was tested for whether bonds still join the silica to the hafnia.", "check_against_measurements": "At this dose the method failed its check. With La, Al and Y, mean shifts from the blank were 0.37 V off, where predicting no shift gives 0.29, though the three came out in the measured order. From the stack with no layer, which wasn't the check's zero, they were 0.20 V off. The measured values were interpolated or scaled from other doses, and the other elements and quantities are unchecked at this one. Measured with La alone, in other stacks: −55 mV for each 10¹⁴/cm² (Suarez-Segovia et al., IEEE Electron Device Letters), and −0.35 V from a cap of unknown dose (Sato et al., VLSI Symposium 2008). No measured shift was compared for Lu.", "limits": "There is no silicon channel, gate metal or fixed charge, and the layer was put at the interface by hand. The potentials have no explicit long-range electrostatics. PET-MAD's energies favour large dipoles more than r²SCAN's do, so it probably exaggerates differences between layers. The slab's free faces can set its gap. The melt's height is fixed by an assumed volume for each oxide, which the added thickness mostly repeats.", "note": "This is one small glass. Its step scatters from glass to glass by 0.6 to 1.2 V, depending on the layer, so only the mean of many is a prediction. A state's shares are as the DFT code divides it among the atoms, and another division would give other shares.", "zero_of_the_shifts": "The blank only adds HfO₂ to HfO₂, which should shift nothing, yet its vacuum step lies 0.41 ± 0.05 V from that of the stack with no layer, for an unknown cause. So the zero of these shifts is unsure by about that much, and those from the blank were mostly more negative than the measured ones.", "threshold_shift_of_all_cells_V": {"mean": -0.626, "standard_error": 0.07, "cells": 127, "mean_from_the_stack_with_no_layer": -0.213}, "r2SCAN": {"vacuum_step_hafnia_less_silica_eV": -0.268, "slab_gap_eV": 3.808, "highest_filled_state_shares": {"Si": 0.0, "O": 0.94, "Hf": 0.04, "La": 0.0, "Lu": 0.01}, "lowest_empty_state_shares": {"Si": 0.02, "O": 0.46, "Hf": 0.02, "La": 0.34, "Lu": 0.15}, "threshold_shift_V": -1.575, "largest_force_left_eV_per_angstrom": 0.085, "dopants": {"La": {"effective_coordination_number": 5.13, "oxygen_bond_angstrom": 2.406, "share_of_its_oxygens_on_Si": 0.38, "share_of_its_oxygens_on_Hf": 0.55}, "Lu": {"effective_coordination_number": 5.5, "oxygen_bond_angstrom": 2.198, "share_of_its_oxygens_on_Si": 0.25, "share_of_its_oxygens_on_Hf": 0.64}}, "Si_O_Si_bridges": 42, "oxygens_on_one_Si": 12, "O_O_bonds": 0}, "structure_from_the_learned_potentials": {"cell_angstrom": [10.5, 10.5, 31.0], "elements": "Si O O O O Si O Si O O O O O O O O Si O O O O Si Si O Si Si Si Si O O O O O O O O O Si O O O Si Si O O O Si O Si Si Si Si O O Si O O O O O O O Si Si O O Si Si O Si O O Hf O O O Hf O O Hf O Hf Hf Hf O O O Hf Hf Hf O O O O O O O O O O O Hf O Hf Hf O O O Hf Hf O Hf O Hf O O O O O Hf Hf O O O O O Hf O O O O Hf Hf O Hf O O O O O O O Hf Hf La O Lu O O Lu La O La Lu O O O O O O La O La O O Lu O O O La O O Lu Lu", "tags": "111110011001101000000000011101110111111111001001100110110110101100000001212111111121211212121212122122221121111111212222212221112212211122221222111111111111111111111111111111", "positions_angstrom": [[0.849, 0.268, 11.853], [5.954, 4.292, 11.688], [10.309, 4.39, 16.146], [2.527, 6.957, 12.588], [3.934, 10.462, 10.54], [8.188, 0.898, 7.036], [1.486, 5.811, 5.387], [3.788, 0.792, 11.89], [0.605, 9.536, 12.801], [5.612, 6.841, 7.384], [10.018, 4.666, 8.646], [8.083, 2.971, 10.462], [6.672, 7.646, 11.792], [2.063, 1.444, 8.007], [8.682, 9.098, 10.649], [3.98, 1.221, 6.058], [5.26, 0.381, 6.629], [0.76, 6.857, 7.702], [5.217, 0.581, 8.23], [10.128, 4.132, 6.14], [8.543, 2.496, 7.363], [6.962, 6.324, 8.182], [1.515, 7.2, 6.296], [6.756, 0.891, 6.224], [4.861, 9.972, 9.338], [2.016, 5.708, 11.609], [9.612, 2.314, 10.604], [10.212, 3.055, 15.142], [9.312, 0.175, 6.062], [4.55, 3.592, 13.849], [8.646, 8.069, 13.258], [3.189, 4.591, 11.754], [3.102, 7.544, 6.51], [9.145, 2.05, 15.827], [6.098, 1.116, 19.867], [2.247, 1.011, 12.403], [6.267, 9.48, 9.917], [9.89, 4.472, 12.316], [1.303, 10.432, 10.315], [10.273, 1.74, 9.249], [6.87, 5.392, 9.575], [6.107, 10.254, 13.782], [1.259, 4.335, 6.1], [4.125, 8.691, 8.645], [1.597, 5.808, 10.026], [7.865, 5.227, 7.317], [2.407, 1.551, 6.377], [8.447, 5.096, 11.864], [3.119, 6.769, 14.17], [0.943, 5.465, 8.523], [9.067, 4.085, 7.395], [7.735, 9.164, 9.322], [6.274, 1.076, 14.661], [0.387, 9.993, 7.926], [7.824, 8.747, 11.996], [9.769, 3.638, 13.691], [1.448, 0.438, 5.681], [9.979, 1.185, 11.746], [0.546, 5.609, 12.436], [7.754, 7.709, 8.615], [10.498, 3.564, 11.141], [8.077, 10.421, 8.381], [7.324, 4.441, 10.823], [4.522, 3.742, 12.244], [0.643, 8.482, 5.744], [5.111, 9.277, 6.305], [0.287, 9.986, 6.303], [4.492, 8.036, 7.188], [2.027, 2.975, 5.643], [0.948, 0.635, 8.927], [1.867, 4.512, 7.603], [4.404, 2.25, 11.624], [8.302, 9.847, 24.075], [7.758, 2.591, 18.231], [4.421, 9.84, 25.561], [0.831, 1.145, 19.869], [9.999, 1.054, 21.53], [3.305, 2.83, 21.965], [8.584, 8.242, 20.049], [1.839, 4.479, 16.654], [3.387, 1.192, 19.934], [4.637, 8.094, 21.379], [0.468, 1.086, 25.172], [2.088, 9.87, 20.043], [7.187, 1.098, 23.791], [0.574, 2.812, 21.801], [6.093, 4.413, 19.695], [5.719, 1.093, 25.185], [9.961, 4.644, 21.467], [3.059, 6.331, 24.08], [3.305, 9.832, 21.832], [1.612, 9.833, 25.599], [5.783, 6.376, 21.546], [4.422, 6.335, 25.562], [3.332, 6.36, 21.864], [1.614, 6.331, 25.599], [0.817, 4.5, 19.964], [6.867, 6.347, 25.613], [1.617, 2.832, 25.598], [4.864, 6.293, 16.859], [4.472, 4.591, 23.597], [0.47, 8.084, 25.176], [4.468, 1.088, 23.6], [0.469, 4.584, 25.175], [1.975, 2.886, 20.338], [5.836, 2.847, 21.666], [4.425, 2.843, 25.554], [0.045, 8.271, 16.307], [5.174, 4.863, 15.499], [9.97, 8.092, 21.504], [0.574, 6.446, 21.557], [4.712, 1.095, 21.5], [1.871, 2.924, 18.096], [7.434, 2.822, 20.243], [9.714, 1.098, 23.588], [0.639, 9.78, 21.544], [9.719, 8.092, 23.592], [4.472, 8.083, 23.603], [9.672, 9.847, 25.546], [5.718, 4.593, 25.187], [8.305, 6.347, 24.08], [0.664, 8.249, 19.354], [7.19, 8.095, 23.795], [6.868, 2.844, 25.607], [6.864, 9.845, 25.604], [1.891, 6.083, 17.776], [4.741, 4.611, 21.461], [8.562, 9.867, 21.981], [1.941, 1.083, 23.784], [9.673, 6.342, 25.553], [8.648, 4.58, 19.901], [8.303, 2.848, 24.076], [3.058, 9.834, 24.082], [6.179, 3.389, 16.444], [7.288, 9.93, 20.291], [8.588, 6.346, 21.935], [9.716, 4.595, 23.591], [1.945, 8.082, 23.79], [7.189, 4.6, 23.796], [1.941, 4.583, 23.785], [8.59, 2.85, 21.93], [9.675, 2.843, 25.548], [5.72, 8.091, 25.189], [3.057, 2.835, 24.077], [3.876, 1.598, 15.163], [1.212, 2.451, 15.384], [9.253, 8.317, 18.018], [4.957, 0.903, 16.994], [8.677, 1.0, 20.041], [6.687, 7.066, 13.775], [4.679, 2.815, 18.364], [6.012, 8.294, 19.683], [0.265, 7.768, 14.004], [1.949, 8.127, 17.128], [3.441, 4.398, 19.911], [7.185, 10.148, 12.586], [5.841, 9.832, 21.712], [7.756, 6.844, 17.882], [4.559, 0.034, 13.132], [3.316, 8.194, 19.74], [0.409, 1.265, 17.603], [2.281, 5.572, 14.907], [5.798, 8.248, 17.338], [6.113, 8.92, 14.739], [3.658, 3.653, 16.37], [7.328, 6.355, 20.135], [4.667, 6.362, 14.008], [1.98, 10.124, 17.884], [7.078, 5.519, 15.149], [8.1, 4.614, 17.177], [7.774, 9.846, 17.75], [2.71, 8.091, 15.033], [7.142, 1.268, 16.652], [2.056, 6.274, 20.02]]}, "structure_after_r2SCAN": {"cell_angstrom": [10.5, 10.5, 31.0], "elements": "Si O O O O Si O Si O O O O O O O O Si O O O O Si Si O Si Si Si Si O O O O O O O O O Si O O O Si Si O O O Si O Si Si Si Si O O Si O O O O O O O Si Si O O Si Si O Si O O Hf O O O Hf O O Hf O Hf Hf Hf O O O Hf Hf Hf O O O O O O O O O O O Hf O Hf Hf O O O Hf Hf O Hf O Hf O O O O O Hf Hf O O O O O Hf O O O O Hf Hf O Hf O O O O O O O Hf Hf La O Lu O O Lu La O La Lu O O O O O O La O La O O Lu O O O La O O Lu Lu", "tags": "111110011001101000000000011101110111111111001001100110110110101100000001212111111121211212121212122122221121111111212222212221112212211122221222111111111111111111111111111111", "positions_angstrom": [[0.812, 0.33, 11.847], [5.948, 4.324, 11.663], [10.196, 4.584, 16.023], [2.461, 7.1, 12.526], [3.927, 10.512, 10.513], [8.188, 0.898, 7.036], [1.486, 5.811, 5.387], [3.738, 0.891, 11.83], [0.579, 9.65, 12.855], [5.612, 6.841, 7.384], [10.018, 4.666, 8.646], [8.074, 3.007, 10.422], [6.65, 7.688, 11.786], [2.063, 1.444, 8.007], [8.665, 9.124, 10.654], [3.98, 1.221, 6.058], [5.26, 0.381, 6.629], [0.76, 6.857, 7.702], [5.217, 0.581, 8.23], [10.128, 4.132, 6.14], [8.543, 2.496, 7.363], [6.962, 6.324, 8.182], [1.515, 7.2, 6.296], [6.756, 0.891, 6.224], [4.861, 9.972, 9.338], [2.001, 5.813, 11.585], [9.602, 2.35, 10.568], [10.11, 3.208, 15.076], [9.312, 0.175, 6.062], [4.486, 3.708, 13.796], [8.57, 8.216, 13.286], [3.196, 4.723, 11.706], [3.102, 7.544, 6.51], [9.014, 2.251, 15.778], [5.928, 1.343, 19.805], [2.199, 1.12, 12.333], [6.262, 9.473, 9.903], [9.881, 4.534, 12.227], [1.265, 10.426, 10.319], [10.274, 1.75, 9.224], [6.83, 5.402, 9.549], [6.041, 10.414, 13.727], [1.259, 4.335, 6.1], [4.125, 8.691, 8.645], [1.585, 5.859, 9.997], [7.865, 5.227, 7.317], [2.407, 1.551, 6.377], [8.452, 5.168, 11.765], [3.038, 6.934, 14.118], [0.943, 5.465, 8.523], [9.067, 4.085, 7.395], [7.733, 9.164, 9.322], [6.227, 1.25, 14.572], [0.387, 9.993, 7.926], [7.764, 8.827, 11.987], [9.705, 3.713, 13.593], [1.448, 0.438, 5.681], [9.94, 1.232, 11.716], [0.53, 5.667, 12.383], [7.754, 7.709, 8.615], [10.502, 3.6, 11.08], [8.077, 10.421, 8.381], [7.309, 4.474, 10.799], [4.491, 3.832, 12.193], [0.643, 8.482, 5.744], [5.111, 9.277, 6.305], [0.287, 9.986, 6.303], [4.492, 8.036, 7.188], [2.027, 2.975, 5.643], [0.948, 0.635, 8.927], [1.867, 4.512, 7.603], [4.335, 2.353, 11.546], [8.122, 10.082, 24.005], [7.642, 2.776, 18.178], [4.242, 10.075, 25.492], [0.668, 1.363, 19.824], [9.832, 1.279, 21.473], [3.132, 3.061, 21.895], [8.431, 8.474, 19.975], [1.71, 4.664, 16.592], [3.22, 1.422, 19.864], [4.468, 8.319, 21.308], [0.288, 1.32, 25.102], [1.928, 10.096, 19.977], [7.007, 1.333, 23.722], [0.4, 3.041, 21.74], [5.928, 4.627, 19.625], [5.539, 1.328, 25.116], [9.789, 4.875, 21.403], [2.88, 6.566, 24.011], [3.131, 10.06, 21.748], [1.433, 10.068, 25.53], [5.609, 6.604, 21.473], [4.242, 6.57, 25.493], [3.158, 6.595, 21.785], [1.434, 6.565, 25.53], [0.647, 4.734, 19.91], [6.687, 6.582, 25.544], [1.437, 3.067, 25.529], [4.764, 6.482, 16.759], [4.292, 4.826, 23.528], [0.29, 8.319, 25.107], [4.288, 1.323, 23.53], [0.289, 4.818, 25.106], [1.798, 3.115, 20.284], [5.663, 3.073, 21.598], [4.245, 3.078, 25.485], [-0.063, 8.403, 16.251], [5.056, 5.006, 15.449], [9.79, 8.312, 21.456], [0.402, 6.683, 21.486], [4.541, 1.32, 21.439], [1.685, 3.155, 18.04], [7.275, 3.049, 20.186], [9.535, 1.332, 23.518], [0.468, 9.987, 21.461], [9.539, 8.327, 23.523], [4.292, 8.318, 23.533], [9.492, 10.082, 25.476], [5.538, 4.828, 25.118], [8.125, 6.582, 24.011], [0.535, 8.459, 19.232], [7.01, 8.33, 23.726], [6.688, 3.079, 25.538], [6.684, 10.079, 25.535], [1.782, 6.262, 17.7], [4.57, 4.838, 21.393], [8.389, 10.09, 21.917], [1.761, 1.318, 23.714], [9.493, 6.576, 25.484], [8.484, 4.795, 19.824], [8.123, 3.082, 24.007], [2.878, 10.069, 24.013], [6.038, 3.544, 16.413], [7.125, 10.154, 20.246], [8.411, 6.574, 21.859], [9.536, 4.83, 23.522], [1.765, 8.317, 23.721], [7.01, 4.835, 23.727], [1.761, 4.818, 23.716], [8.419, 3.082, 21.864], [9.495, 3.078, 25.478], [5.541, 8.325, 25.12], [2.878, 3.07, 24.008], [3.745, 1.746, 15.093], [1.097, 2.589, 15.33], [9.113, 8.517, 17.949], [4.823, 1.046, 16.897], [8.506, 1.222, 19.994], [6.599, 7.219, 13.807], [4.511, 2.992, 18.332], [5.857, 8.521, 19.628], [0.181, 7.841, 14.005], [1.826, 8.326, 17.118], [3.276, 4.612, 19.839], [7.096, 10.24, 12.514], [5.672, 10.058, 21.654], [7.621, 7.042, 17.804], [4.489, 0.169, 13.096], [3.162, 8.423, 19.641], [0.226, 1.47, 17.564], [2.183, 5.732, 14.82], [5.657, 8.459, 17.291], [6.011, 9.099, 14.703], [3.521, 3.82, 16.3], [7.157, 6.57, 20.062], [4.579, 6.514, 13.949], [1.817, 10.358, 17.802], [6.978, 5.604, 15.071], [7.984, 4.777, 17.125], [7.656, 10.059, 17.661], [2.625, 8.244, 14.993], [7.012, 1.456, 16.594], [1.895, 6.496, 19.954]]}, "run_times": ["melt and quench of 2 cells with the learned potential PET-MAD, 64 runs (174 atoms): 2,757 to 5,370 s each on 4 vCPUs (AMD EPYC, Intel Xeon).", "r²SCAN relaxation, 128 runs (174 atoms): 119 to 1,285 s each on 16 vCPUs (AMD EPYC, Intel Xeon).", "HSE06 single point, 3 runs (174 atoms): 583 to 1,109 s each on 16 vCPUs (AMD EPYC, Intel Xeon)."]}